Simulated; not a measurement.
{"formula": "As", "space_group": "R-3m", "property": "relaxed structure and ground state", "method": {"name": "B3LYP", "program": "dft", "in_general": "The crystal is relaxed with density functional theory in a plane-wave PAW code, using B3LYP, a hybrid functional that was fitted to molecules, with a fifth of exact exchange, with spin. DFT starts from a learned potential's guess (PET-MAD or PET-OMat) where that lies near the starting structure, and from the starting structure too where the guess goes far. A few collinear magnetic orders are tried wherever a moment survives, and the relaxation keeps the starting symmetry unless such an order lowers it. All this is at 0 K, for perfectly ordered crystals, without zero-point energy, spin–orbit coupling, a Hubbard U or long-range dispersion forces. Here r²SCAN relaxes each crystal first and searches its magnetic orders. B3LYP then relaxes it again on a coarser k-mesh, and its energy is corrected to the usual mesh by the change that r²SCAN shows between the two. In HSE06, where we tested it, that leaves an error of about 2 meV per atom in an insulator, and up to 20 in a metal. Where both functionals give a crystal no moments and a gap of over 0.15 eV, and r²SCAN shows that the coarser mesh displaces its structure, that is corrected in the same way."}, "notes": ["Formation energy: 0.000 eV per atom, from grey As (space group R-3m)."], "caution": "Some of these results are doubtful; see the notes after them.", "structure": {"cell": {"a": 3.648, "c": 25.454}, "sites": [["As", "6c", 0, 0, 0.1934]], "relaxed_in": "B3LYP", "starting_structure": "a measured one from the Crystallography Open Database", "before_relaxation": {"space_group": "R-3m", "cell": {"a": 3.76, "c": 10.547}, "sites": [["As", "6c", 0, 0, 0.2271]]}}, "values": {"volume_Å3_per_atom": 48.89, "density_g_per_cm3": 2.54, "formation_energy_eV_per_atom": 0.0, "band_gap_eV": 2.77, "least_direct_gap_eV": 2.83, "magnetic_order": "none"}, "measured": ["The calculation began from the structure of COD 9009652 (Schiferl and Barrett, Journal of Applied Crystallography, 1969, doi:10.1107/S0021889869006443)."], "notes_on_the_results": {"notes": ["Relaxed As: space group R-3m, 2 atoms in the primitive cell, 48.89 Å³ per atom, 2.54 g/cm³", "Neighbours: As has 3 As at 2.51 Å.", "The strongest bonds, judged by their lengths, form layers, and the shortest contact between those is As–As at 7.43 Å.", "DFT ends in this structure both from the starting structure and from a learned potential's guess.", "Magnetism: no moments.", "r²SCAN had relaxed the crystal to 28.44 Å³ per atom.", "Band gap (B3LYP): 2.77 eV, indirect, from the zone-boundary point k = (0, 0, 1.5) to a point near k = (0.31, 0, 0.44). The least direct gap is 2.83 eV, at the zone-boundary point k = (0, 0, 1.5). On this structure r²SCAN's gap is 2.08 eV, and its least direct gap is 2.27 eV. Here k is in the reciprocal axes of the conventional cell."], "on_the_method": {"caveats": ["Its layers, chains or molecules are all but unbound in this functional, so its volume probably depends on where the relaxation stopped."]}}, "run_times": {"this_calculation": ["r²SCAN single point, 4 runs (2 atoms): from 2 s (400 k-points) to 4 s (6×6×6 k-mesh, spin-polarised) on 4 vCPUs, summing to 11 s.", "r²SCAN relaxation, 6 runs (2 atoms): from 3 s (196 k-points, 2 steps) to 40 s (2,048 k-points, 13 steps) on 4 vCPUs, summing to 1.7 min.", "B3LYP relaxation, 3 runs (2 atoms): from 24 s (100 k-points, 2 steps) to 2.9 min (196 k-points, 22 steps) on 16 vCPUs (AMD EPYC), summing to 4.6 min.", "r²SCAN single point with band energies, 3 runs (2 atoms, 100 k-points): from 2 s (bands at 15 k-points) to 4 s (bands at 89 k-points) on 4 vCPUs (Intel Xeon), summing to 9 s.", "B3LYP single point with band energies (2 atoms, 100 k-points, bands at 5 k-points): 53 s on 16 vCPUs (AMD EPYC).", "Together these used 95 vCPU-minutes."]}}